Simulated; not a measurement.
{"material": "amorphous Ga₀.₉Sr₀.₁O₁.₄₅ on GaN", "family": "amorphous insulators on GaN and silicon carbide", "design": {"channel": "GaN", "host": "Ga", "guest": "Sr", "share": 0.1, "nitrogen": 0}, "what": "one cell of amorphous Ga₀.₉Sr₀.₁O₁.₄₅", "formula": "Ga44Sr5O71", "method": "Quenched from the melt with the learned potential PET-MAD, which also gave the vibrations, and relaxed with its cell in r²SCAN (our DFT code). The gap with vibrations is from one snapshot, so its difference from the gap at rest is noisy. A gap is at Γ. It passes over one filled level for every 20 anions, and up to as many empty ones that are spread over fewer than ten atoms. The optical permittivity is from r²SCAN in VASP.", "check_against_measurements": {"summary": "Barriers for holes were compared with 18 photoemission values from three groups, mostly of simple oxides on GaN. A change of insulator within one group's values was 0.63 eV off, against 1.03 eV for predicting no change, but among the metal oxides alone it was hardly better than predicting no change. Barriers for electrons failed the same check (1.6 eV off, no better than no change), and oxynitrides, the interface's own dipole and the other properties are unchecked.", "properties": {"barrier for holes": {"bar": "missed, with an error in a change of 0.63 eV, where 0.5 was allowed and predicting no change gives 1.03", "least_change_taken_as_resolved": "0.65 eV"}}, "failed": {"barrier for electrons": "an error in a change of 1.63 eV, against a bar of 0.50 and 1.60 for predicting no change"}}, "known_limit": "Against 12 measured cases on GaN and SiC, ten of this method's conduction edges were within about 0.8 eV, as often high as low. MgO's was about 3 eV too low, and that of an oxide of Al and Ti 1.5 eV too high. So a change in the barrier for electrons between insulators was no better than predicting none.", "caveats": ["By our own rule, a cell is partly crystallised if its cations' strongest Bragg peak is over half a perfect crystal's. Glassy ones have 0.15 to 0.4 of it, and some lie between.", "The hybrid's gaps of these glasses can miss those of real films by about 2 eV either way. Silica's is 9.9 eV against a measured 8.9 (Afanas'ev and Stesmans, 2000), and MgO's barriers on GaN are 2.3 eV for holes and 0.1 for electrons, against a measured 1.2 and 2.8 (Supardan and colleagues, 2019)."], "quench_ps": 14.4, "partly_crystallised": false, "density_g_cm3": 4.753, "optical_permittivity_zz": 3.254, "gap_ev": {"r2scan": 2.68, "hse06": 3.822, "dielectric_dependent_pbe0": 5.129, "dielectric_dependent_pbe0_with_vibrations": 4.891}, "cations": {"Ga": {"anions_around": 4.205, "median_bond_angstrom": 1.864}, "Sr": {"anions_around": 6.2, "median_bond_angstrom": 2.599}}, "largest_force_left_ev_angstrom": 0.038, "structure_from_learned_potential": {"lattice_angstrom": [[11.775, 0.0, 0.0], [0.0, 11.775, 0.0], [0.0, 0.0, 11.775]], "sites_fractional": [["Ga", 0.7615, 0.5465, 0.764], ["O", 0.9715, 0.1485, 0.9567], ["Ga", 0.8303, 0.4646, 0.5203], ["O", 0.5049, 0.2835, 0.2934], ["O", 0.7988, 0.3536, 0.9962], ["O", 0.1289, 0.4798, 0.0535], ["O", 0.4056, 0.7651, 0.4895], ["Ga", 0.8783, 0.0185, 0.2025], ["O", 0.1957, 0.2667, 0.9144], ["Ga", 0.6565, 0.7453, 0.6261], ["O", 0.7951, 0.679, 0.6846], ["Sr", 0.457, 0.5749, 0.8254], ["O", 0.6171, 0.2381, 0.6011], ["O", 0.294, 0.3966, 0.2426], ["Ga", 0.1053, 0.1879, 0.0159], ["O", 0.8877, 0.4747, 0.8148], ["O", 0.8023, 0.9946, 0.0737], ["O", 0.8085, 0.7528, 0.0803], ["O", 0.5944, 0.9273, 0.9473], ["O", 0.3712, 0.6746, 0.2387], ["O", 0.7213, 0.4607, 0.631], ["O", 0.6582, 0.5396, 0.8837], ["O", 0.3406, 0.9073, 0.8576], ["O", 0.9223, 0.509, 0.2101], ["O", 0.5947, 0.3298, 0.8031], ["Ga", 0.06, 0.4279, 0.4786], ["Ga", 0.6095, 0.3331, 0.1899], ["O", 0.7007, 0.1476, 0.9211], ["Ga", 0.2075, 0.0047, 0.3957], ["Ga", 0.1032, 0.8511, 0.2641], ["Ga", 0.3457, 0.2443, 0.2908], ["Sr", 0.9259, 0.5343, 0.0063], ["Ga", 0.3314, 0.1447, 0.5596], ["O", 0.4143, 0.1414, 0.9125], ["Sr", 0.3449, 0.8791, 0.6519], ["O", 0.0889, 0.2691, 0.1464], ["Ga", 0.8087, 0.2348, 0.3736], ["Ga", 0.4038, 0.8041, 0.3432], ["O", 0.1745, 0.062, 0.7872], ["O", 0.2003, 0.1391, 0.3137], ["O", 0.8523, 0.1764, 0.5077], ["Ga", 0.3194, 0.7638, 0.1131], ["Ga", 0.4033, 0.0555, 0.1535], ["O", 0.5639, 0.0733, 0.1475], ["Ga", 0.6679, 0.1915, 0.7662], ["O", 0.4416, 0.4427, 0.6421], ["O", 0.7514, 0.6612, 0.3001], ["O", 0.5499, 0.8323, 0.2932], ["Ga", 0.8689, 0.8306, 0.9531], ["O", 0.0196, 0.8465, 0.6838], ["Ga", 0.0288, 0.9757, 0.7763], ["O", 0.9556, 0.5495, 0.4522], ["O", 0.8155, 0.2457, 0.7645], ["O", 0.0674, 0.9355, 0.3911], ["Ga", 0.6632, 0.0455, 0.032], ["Ga", 0.0113, 0.4417, 0.7338], ["Ga", 0.8456, 0.224, 0.9218], ["Ga", 0.4253, 0.6222, 0.5535], ["Ga", 0.661, 0.8929, 0.3831], ["Ga", 0.0034, 0.5947, 0.3104], ["O", 0.8064, 0.8954, 0.8288], ["O", 0.781, 0.3976, 0.388], ["Ga", 0.1404, 0.4138, 0.1966], ["Ga", 0.1046, 0.9275, 0.0397], ["Ga", 0.6594, 0.3879, 0.9373], ["O", 0.4125, 0.0807, 0.3105], ["O", 0.5674, 0.8174, 0.7361], ["O", 0.186, 0.459, 0.5645], ["O", 0.1682, 0.7993, 0.1132], ["O", 0.2328, 0.0272, 0.5434], ["O", 0.2667, 0.8788, 0.3105], ["O", 0.388, 0.9114, 0.097], ["O", 0.6607, 0.0475, 0.7027], ["O", 0.0128, 0.9096, 0.9206], ["O", 0.9632, 0.0697, 0.6761], ["O", 0.318, 0.6526, 0.6758], ["O", 0.9191, 0.1458, 0.2864], ["O", 0.5652, 0.6217, 0.6163], ["Sr", 0.6006, 0.6805, 0.1427], ["Ga", 0.6608, 0.9228, 0.7996], ["O", 0.7113, 0.8456, 0.5206], ["Ga", 0.0639, 0.2018, 0.2866], ["Ga", 0.5676, 0.1336, 0.2995], ["Ga", 0.4127, 0.2734, 0.996], ["O", 0.3411, 0.2633, 0.4538], ["O", 0.9285, 0.6984, 0.8882], ["Ga", 0.3096, 0.5401, 0.3079], ["Ga", 0.3281, 0.3843, 0.5514], ["O", 0.2867, 0.2554, 0.6631], ["O", 0.4263, 0.7168, 0.0019], ["O", 0.7061, 0.2178, 0.2566], ["O", 0.033, 0.5994, 0.6718], ["O", 0.6553, 0.4804, 0.1842], ["O", 0.0397, 0.2851, 0.735], ["O", 0.1951, 0.0531, 0.0246], ["O", 0.3728, 0.5186, 0.4463], ["O", 0.3697, 0.4187, 0.9466], ["Ga", 0.1863, 0.5772, 0.6777], ["Ga", 0.9166, 0.2153, 0.6493], ["O", 0.559, 0.3229, 0.0416], ["O", 0.1595, 0.4824, 0.8038], ["Ga", 0.7792, 0.5087, 0.2714], ["O", 0.0193, 0.954, 0.1685], ["Ga", 0.5832, 0.3811, 0.6493], ["O", 0.1517, 0.5546, 0.2916], ["Ga", 0.5925, 0.0878, 0.5656], ["Ga", 0.1737, 0.2189, 0.7616], ["Ga", 0.2923, 0.051, 0.8945], ["Ga", 0.947, 0.7208, 0.7367], ["O", 0.0684, 0.3476, 0.3479], ["O", 0.9884, 0.7428, 0.2752], ["O", 0.3502, 0.2026, 0.1275], ["O", 0.6366, 0.05, 0.4179], ["O", 0.9479, 0.3808, 0.5834], ["Ga", 0.4522, 0.8681, 0.9541], ["Sr", 0.9111, 0.9501, 0.5227], ["O", 0.4482, 0.0496, 0.591], ["Ga", 0.8393, 0.7704, 0.2314], ["Ga", 0.2159, 0.4243, 0.9386], ["O", 0.8032, 0.9096, 0.3017]]}, "structure_after_r2scan": {"lattice_angstrom": [[11.765, -0.096, 0.274], [-0.096, 11.691, 0.161], [0.274, 0.161, 11.799]], "sites_fractional": [["Ga", 0.7642, 0.5457, 0.7596], ["O", 0.9726, 0.1484, 0.9535], ["Ga", 0.8316, 0.4598, 0.5182], ["O", 0.5013, 0.2805, 0.2908], ["O", 0.797, 0.3454, 0.9944], ["O", 0.1356, 0.4825, 0.0522], ["O", 0.3955, 0.7723, 0.4921], ["Ga", 0.8754, 0.0236, 0.2033], ["O", 0.1954, 0.2667, 0.9107], ["Ga", 0.662, 0.7463, 0.6329], ["O", 0.8035, 0.681, 0.679], ["Sr", 0.4656, 0.5922, 0.8247], ["O", 0.6127, 0.2324, 0.6074], ["O", 0.2962, 0.4025, 0.2419], ["Ga", 0.1027, 0.1865, 0.0166], ["O", 0.884, 0.4686, 0.8102], ["O", 0.7999, 0.0053, 0.0794], ["O", 0.813, 0.7566, 0.0843], ["O", 0.6, 0.9204, 0.9574], ["O", 0.3738, 0.681, 0.2408], ["O", 0.7195, 0.4627, 0.6297], ["O", 0.6593, 0.5388, 0.8808], ["O", 0.3466, 0.9099, 0.8534], ["O", 0.9218, 0.5169, 0.2075], ["O", 0.5952, 0.327, 0.8054], ["Ga", 0.0638, 0.4306, 0.4744], ["Ga", 0.6126, 0.3313, 0.1873], ["O", 0.6962, 0.1435, 0.9214], ["Ga", 0.2181, 0.0123, 0.3873], ["Ga", 0.1004, 0.8591, 0.266], ["Ga", 0.3419, 0.2496, 0.2886], ["Sr", 0.9318, 0.5195, 0.0017], ["Ga", 0.3304, 0.1442, 0.5603], ["O", 0.4189, 0.1435, 0.9116], ["Sr", 0.3032, 0.8778, 0.6526], ["O", 0.0875, 0.2707, 0.1439], ["Ga", 0.8028, 0.232, 0.376], ["Ga", 0.4021, 0.8093, 0.3443], ["O", 0.1792, 0.0595, 0.785], ["O", 0.2002, 0.1508, 0.311], ["O", 0.8475, 0.1713, 0.5091], ["Ga", 0.3179, 0.7682, 0.1175], ["Ga", 0.3999, 0.0574, 0.1544], ["O", 0.5593, 0.0753, 0.1524], ["Ga", 0.6645, 0.1865, 0.768], ["O", 0.4441, 0.4434, 0.6367], ["O", 0.7458, 0.661, 0.3037], ["O", 0.5524, 0.835, 0.2969], ["Ga", 0.8761, 0.8214, 0.9498], ["O", 0.0373, 0.844, 0.6841], ["Ga", 0.0303, 0.974, 0.7752], ["O", 0.9567, 0.5489, 0.4503], ["O", 0.815, 0.2375, 0.7619], ["O", 0.0704, 0.9509, 0.386], ["Ga", 0.6607, 0.0427, 0.0383], ["Ga", 0.0092, 0.4354, 0.7286], ["Ga", 0.8433, 0.2161, 0.9188], ["Ga", 0.4267, 0.6276, 0.5512], ["Ga", 0.6582, 0.8946, 0.3882], ["Ga", 0.004, 0.5975, 0.3056], ["O", 0.8202, 0.9005, 0.8306], ["O", 0.7807, 0.3951, 0.3893], ["Ga", 0.1449, 0.4159, 0.1951], ["Ga", 0.1036, 0.9264, 0.0391], ["Ga", 0.662, 0.3862, 0.9339], ["O", 0.4016, 0.0731, 0.3136], ["O", 0.5864, 0.7962, 0.7642], ["O", 0.1867, 0.4554, 0.5619], ["O", 0.1662, 0.8015, 0.1176], ["O", 0.2267, 0.0323, 0.5365], ["O", 0.265, 0.8781, 0.3089], ["O", 0.3859, 0.9161, 0.0928], ["O", 0.6546, 0.0394, 0.7097], ["O", 0.0201, 0.9011, 0.9198], ["O", 0.97, 0.0665, 0.671], ["O", 0.3182, 0.6505, 0.6777], ["O", 0.9158, 0.1472, 0.2887], ["O", 0.5645, 0.63, 0.6112], ["Sr", 0.6004, 0.6844, 0.1447], ["Ga", 0.6717, 0.9164, 0.8099], ["O", 0.7079, 0.8549, 0.527], ["Ga", 0.0609, 0.2031, 0.2869], ["Ga", 0.5595, 0.1307, 0.3038], ["Ga", 0.416, 0.2758, 0.9927], ["O", 0.3415, 0.2645, 0.4521], ["O", 0.927, 0.6891, 0.8828], ["Ga", 0.3096, 0.5441, 0.3095], ["Ga", 0.3324, 0.3848, 0.5488], ["O", 0.2907, 0.2562, 0.6634], ["O", 0.4237, 0.7186, 0.0036], ["O", 0.7033, 0.2167, 0.2606], ["O", 0.0364, 0.5954, 0.6646], ["O", 0.6598, 0.4803, 0.1825], ["O", 0.0394, 0.2805, 0.7318], ["O", 0.1947, 0.054, 0.0216], ["O", 0.3755, 0.5248, 0.4443], ["O", 0.3725, 0.4206, 0.9399], ["Ga", 0.1886, 0.5706, 0.6761], ["Ga", 0.9181, 0.211, 0.6448], ["O", 0.5579, 0.326, 0.0431], ["O", 0.1518, 0.4794, 0.805], ["Ga", 0.7767, 0.5101, 0.2726], ["O", 0.0154, 0.9575, 0.1668], ["Ga", 0.581, 0.3775, 0.6526], ["O", 0.153, 0.5582, 0.2906], ["Ga", 0.5853, 0.0801, 0.5756], ["Ga", 0.1725, 0.2187, 0.7617], ["Ga", 0.2969, 0.0531, 0.8907], ["Ga", 0.9545, 0.7162, 0.7314], ["O", 0.0673, 0.3501, 0.3447], ["O", 0.9846, 0.749, 0.2859], ["O", 0.3494, 0.205, 0.1273], ["O", 0.6256, 0.0498, 0.4231], ["O", 0.9476, 0.3748, 0.5797], ["Ga", 0.4536, 0.8693, 0.9498], ["Sr", 0.9124, 0.9515, 0.5202], ["O", 0.4382, 0.0433, 0.6011], ["Ga", 0.8389, 0.7724, 0.235], ["Ga", 0.2191, 0.424, 0.9337], ["O", 0.8019, 0.9105, 0.3055]]}, "run_times": ["r²SCAN and HSE06 on the channel's crystal in our DFT code (4 atoms): 11 s on 16 vCPUs (Intel Xeon).", "melt, quench and vibrations of the glass with PET-MAD, 6 runs (120 atoms): 3,302 to 3,759 s each on 4 vCPUs (AMD EPYC).", "r²SCAN relaxation of the glass in our DFT code, 6 runs (120 atoms): 122 to 417 s each on 16 vCPUs (AMD EPYC, Intel Xeon).", "levels of the glass in our DFT code, once with HSE06 and twice with dielectric-dependent PBE0, 6 runs (120 atoms): 398 to 7,417 s each on 16 vCPUs (AMD EPYC, Intel Xeon).", "melt and quench of the insulator on the channel with PET-MAD, 10 runs (302 atoms): 1,007 to 2,652 s each on 16 vCPUs (AMD EPYC, Intel Xeon).", "r²SCAN relaxation of the stack in our DFT code, 10 runs (392 atoms): 296 to 719 s each on 16 vCPUs (AMD EPYC, Intel Xeon)."]}